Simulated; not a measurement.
{"formula": "La2Pd4AuSn3", "space_group": "P-4m2", "property": "plasma frequency and Fermi velocity", "method": {"name": "r²SCAN", "program": "The DFT code and BoltzTraP2 26.3.1", "known_error": "In our tests on 28 metals, its plasma frequencies missed the measured ones by 13% in the median and were mostly too high, most of all in the magnets Fe and FeSn, at 1.7 and 2.6 times the measured."}, "notes": ["BoltzTraP2 interpolated the bands from 228 irreducible k-points. The sums over the Fermi surface are at 300 K, without spin–orbit coupling. The plasma frequency is Drude's, unscreened. All electrons are taken to have one mean free path λ, which isn't calculated. Correlations that make electrons heavier are left out."], "values": {"plasma_frequency_eV": 4.12, "rms_fermi_velocity_1e5_m_per_s": 4.88, "resistivity_times_mean_free_path_1e-16_ohm_m2": 15.3, "lowest_plasma_frequency_eV": 3.03, "highest_plasma_frequency_eV": 4.56, "resistivity_times_mean_free_path_along_best_axis_1e-16_ohm_m2": 12.7, "resistivity_times_mean_free_path_along_worst_axis_1e-16_ohm_m2": 26.0}, "structure": {"cell": {"a": 4.562, "c": 10.754}, "sites": [["La", "2g", 0, 0.5, 0.2571], ["Pd", "1a", 0, 0, 0], ["Pd", "1b", 0.5, 0.5, 0], ["Pd", "2g", 0, 0.5, 0.6345], ["Au", "1c", 0.5, 0.5, 0.5], ["Sn", "1d", 0, 0, 0.5], ["Sn", "2g", 0, 0.5, 0.8745]], "relaxed_in": "r²SCAN", "starting_structure": "a calculated one from the Alexandria database"}, "ground_state": {"method": "r²SCAN", "program": "dft", "energy_above_hull_meV_per_atom": 35, "magnetic_order": "none"}, "notes_on_the_results": {"notes": ["The plasma frequency is 4.56 eV in the ab plane and 3.03 along c, with a root mean square of 4.12. On their own k-mesh, these sums have 0.61 states per eV and atom at the Fermi level.", "The resistivity times λ is 12.7 × 10⁻¹⁶ Ω m² in the ab plane and 26.0 along c, with a harmonic mean of 15.3."]}, "run_times": {"this_property": ["r²SCAN single point with band energies (10 atoms, 196 k-points, bands at 40 k-points): 26 s on 4 vCPUs (AMD EPYC).", "r²SCAN single point with band energies, 4 runs (10 atoms, 196 k-points): from 14 s (bands at 105 k-points) to 43 s (bands at 320 k-points) on 16 vCPUs (AMD EPYC), summing to 1.8 min.", "BoltzTraP2, band interpolation and Boltzmann transport, 3 runs (10 atoms, 8 bands): from 4 s (40 irreducible k-points) to 5 s (228 irreducible k-points) on 4 vCPUs (Intel Xeon), summing to 13 s.", "Together these used 31 vCPU-minutes."]}}